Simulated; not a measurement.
{"formula": "K3Fe(SO4)3", "space_group": "R-3", "property": "electric field gradients and quadrupole couplings", "method": {"name": "r²SCAN+U (U = 2.5 eV on Fe)", "program": "dft", "known_error": "In our tests on 74 crystals, none a known magnet or with a U, 83 quadrupole couplings lay typically 10% from the measured ones, but small ones can be far off, and in four salts with nearly degenerate d orbitals Fe's Mössbauer splittings were mostly 1.6 to 3 times too large."}, "notes": ["The gradients are for atoms at rest. Vzz is the tensor's principal value of largest size. A coupling is the size of eQVzz/h, for the isotope's tabulated quadrupole moment Q (Stone, IAEA, INDC(NDS)-0833, 2021). A site's number counts its element's sites in the structure's order.", "The gradients are those of the magnetic state, whose order, uneven filling of the orbitals or slight distortion can give a site a gradient or an asymmetry that the structure's symmetry forbids. Where it makes a site's atoms differ, the largest is given. An NQR line leaves out the hyperfine field of that order, which would split it.", "The remaining notes are on the crystal's structure and ground state.", "In our tests on oxides, the gap in r²SCAN with a U missed measured ones by 0.5 eV on average, and was about as often too wide as too narrow.", "r²SCAN+U can choose the wrong magnetic order, or give one to a crystal that really has none."], "caution": "Some of these results are doubtful; see the notes after them.", "structure": {"cell": {"a": 14.555, "c": 9.223}, "sites": [["K", "18f", 0.0281, 0.4428, 0.3061], ["Fe", "3a", 0, 0, 0], ["Fe", "3b", 0, 0, 0.5], ["S", "18f", 0.0214, 0.1728, 0.2466], ["O", "18f", 0.0187, 0.8943, 0.6183], ["O", "18f", 0.0257, 0.8996, 0.8812], ["O", "18f", 0.024, 0.7571, 0.7528], ["O", "18f", 0.0925, 0.8635, 0.2422]], "relaxed_in": "r²SCAN+U (U = 2.5 eV on Fe)", "starting_structure": "a guess, made by putting other elements into another crystal's structure, and relaxing or resizing it with learned potentials"}, "values": {"sites": {"K": {"Vzz_1e21_V_per_m2": 1.78, "asymmetry": 0.2, "Vzz_axis": "at 79° to its shortest bond (to O)", "isotope": "39K", "quadrupole_coupling_size_MHz": 2.59, "highest_NQR_line_MHz": 1.31}, "Fe1": {"Vzz_1e21_V_per_m2": -0.61, "asymmetry": 0.0}, "Fe2": {"Vzz_1e21_V_per_m2": -0.63, "asymmetry": 0.0}, "S": {"Vzz_1e21_V_per_m2": -2.91, "asymmetry": 0.94, "isotope": "33S", "quadrupole_coupling_size_MHz": 4.89, "highest_NQR_line_MHz": 2.78}, "O1": {"Vzz_1e21_V_per_m2": 14.4, "asymmetry": 0.15, "isotope": "17O", "quadrupole_coupling_size_MHz": 8.9, "highest_NQR_line_MHz": 2.66}, "O2": {"Vzz_1e21_V_per_m2": 14.2, "asymmetry": 0.16, "isotope": "17O", "quadrupole_coupling_size_MHz": 8.77, "highest_NQR_line_MHz": 2.62}, "O3": {"Vzz_1e21_V_per_m2": 13.2, "asymmetry": 0.04, "isotope": "17O", "quadrupole_coupling_size_MHz": 8.18, "highest_NQR_line_MHz": 2.45}, "O4": {"Vzz_1e21_V_per_m2": 12.9, "asymmetry": 0.07, "isotope": "17O", "quadrupole_coupling_size_MHz": 7.99, "highest_NQR_line_MHz": 2.39}}}, "ground_state": {"method": "r²SCAN+U", "program": "dft", "energy_above_hull_meV_per_atom": 0, "magnetic_order": "ferrimagnetic"}, "notes_on_the_results": {"notes": ["Where the asymmetry is near 1, Vzz's sign and axis say little.", "The remaining notes are on the crystal's structure and ground state.", "Its opposed Fe moments are equal, as in an antiferromagnet, and it counts as ferrimagnetic only because no symmetry relates their sites."]}, "run_times": {"this_property": ["r²SCAN+U single point with electric field gradients (38 atoms, 80 k-points, spin-polarised): 64 s on 16 vCPUs (Intel Xeon)."]}}